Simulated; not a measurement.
{"formula": "CaCo2C2", "space_group": "I4/mmm", "property": "Bader charges", "method": {"name": "r²SCAN, with Bader's analysis of the density", "program": "our DFT code", "known_error": "In our tests on over 100 crystals, our DFT code's and VASP's mean charges of an element differed by 0.01 e in the median, and by about 0.3 e at most, in perchlorates, where our DFT code's match a calculation with all the electrons."}, "notes": ["A Bader charge is not an oxidation state: in a salt it's usually smaller, and in an alloy it also counts how the atoms share the space.", "Our own script averages the atoms' charges, and gives any maximum of the density on a bond between two like atoms of a non-metal or metalloid to those atoms.", "Electrons between the atoms, as in an electride, count as an atom's unless the density has a maximum there.", "The remaining notes are on the crystal's structure and ground state.", "r²SCAN puts the magnetic metals Cr, Fe and Co too low in energy beside many of their compounds, so one that has been made can seem unstable, most of all where that element is among its competing phases."], "structure": {"cell": {"a": 3.326, "c": 10.246}, "sites": [["Ca", "2a", 0, 0, 0], ["Co", "4d", 0, 0.5, 0.25], ["C", "4e", 0, 0, 0.3431]], "relaxed_in": "r²SCAN", "starting_structure": "a calculated one from the Alexandria database"}, "values": {"mean_charges_e": {"Ca": 1.44, "Co": 0.45, "C": -1.16}, "mean_basin_volumes_Å3": {"Ca": 12.5, "Co": 9.5, "C": 12.5}}, "ground_state": {"method": "r²SCAN", "program": "our DFT code", "energy_above_hull_meV_per_atom": 105, "magnetic_order": "none"}, "run_times": {"this_property": ["Our DFT code, r²SCAN single point with Bader charges (5 atoms, 1,728 k-points): 12 s on 4 vCPUs (AMD EPYC)."]}}